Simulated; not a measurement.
{"material": "amorphous SiO₂/largely crystalline HfO₂ with an oxide layer of 75% Ga and 25% Ba", "family": "dipole layers between amorphous silica and largely crystalline hafnia", "design": {"dopant": "Ga", "codopant": "Ba", "share": 25}, "added_cations_1e14_per_cm2": {"Ba": 1.81, "Ga": 5.44}, "method": "Learned potentials made this structure. NEP89 quenched the two films, and PET-MAD relaxed them, and then, with every mass set to 25 u, melted the middle of the stack at 5000 K, held it at 3200 K for 4.5 ps, cooled it to 1400 K in 9 ps and then to 100 K, and relaxed it. r²SCAN at 500 eV (PAW, Γ point, dipole correction) then relaxed it for up to 12 steps, towards 0.12 eV/Å. Atoms tagged 0 stayed where the potentials put them, and those tagged 2 moved as one body. The undoped stacks' and crystalline oxides' values were calculated beforehand in the DFT code, with the same PAW files. A threshold shift is the vacuum step of a blank, which is the same stack with a layer of HfO₂, less this stack's.", "check_against_measurements": "This method missed its check: for six elements, differences between mean shifts were 0.32 V off, where 0.25 was allowed and predicting no change gives 0.44. That supports a large change's direction, and not its size. The other quantities are unchecked. No measured shift was compared for Ba. No measured shift was compared for Ga.", "limits": "There is no silicon channel, gate metal or fixed charge, and the layer was put at the interface by hand. The potentials have no explicit long-range electrostatics. PET-MAD's energies favour large dipoles more than r²SCAN's do, so it probably exaggerates differences between layers. The slab's free faces can set its gap. The melt's height is fixed by an assumed volume for each oxide, which the added thickness mostly repeats.", "note": "This is one small glass. Its step scatters from glass to glass by 0.6 to 1.2 V, depending on the layer, so only the mean of many is a prediction. A state's shares are as the DFT code divides it among the atoms, and another division would give other shares.", "zero_of_the_shifts": "The blank only adds HfO₂ to HfO₂, which should shift nothing, yet its vacuum step lies 0.26 ± 0.05 V from that of the stack with no layer, for an unknown cause. So the zero of these shifts is unsure by about that much, and those from the blank were mostly more negative than the measured ones.", "threshold_shift_of_all_cells_V": {"mean": -0.39, "standard_error": 0.079, "cells": 128, "mean_from_the_stack_with_no_layer": -0.126}, "r2SCAN": {"vacuum_step_hafnia_less_silica_eV": -0.833, "slab_gap_eV": 4.099, "highest_filled_state_shares": {"O": 0.96, "Si": 0.0, "Hf": 0.04, "Ga": 0.0, "Ba": 0.0}, "lowest_empty_state_shares": {"O": 0.59, "Si": 0.04, "Hf": 0.13, "Ga": 0.2, "Ba": 0.04}, "threshold_shift_V": -0.338, "largest_force_left_eV_per_angstrom": 0.204, "dopants": {"Ba": {"effective_coordination_number": 6.6, "oxygen_bond_angstrom": 2.791, "share_of_its_oxygens_on_Si": 0.46, "share_of_its_oxygens_on_Hf": 0.54}, "Ga": {"effective_coordination_number": 4.14, "oxygen_bond_angstrom": 1.857, "share_of_its_oxygens_on_Si": 0.35, "share_of_its_oxygens_on_Hf": 0.5}}, "Si_O_Si_bridges": 41, "oxygens_on_one_Si": 14, "O_O_bonds": 0}, "structure_from_the_learned_potentials": {"cell_angstrom": [10.5, 10.5, 29.0], "elements": "O O O O O Si Si O O O O O O O Si O O Si O O O Si Si Si Si O O Si O O O Si O Si O O O O O O O Si O O O Si O Si O O Si Si O O Si O Si O O Si Si O O O Si O Si O O Si O Si Hf Hf Hf Hf Hf O O O O Hf O O Hf O Hf Hf Hf O O O O Hf O Hf O O O O O O O O O O O O O O O Hf Hf O Hf O Hf O O O Hf O Hf O O O O Hf O Hf O Hf Hf Hf O O O O O O O O O Hf O O Ga O O Ga O O Ba O Ga O Ga O Ga Ba O Ga O", "tags": "1110111100111110000111101000101100000110110110000100000100101100011000012121212121222121221112221112222122112112122122121111221111112122122122111111111111111111111", "positions_angstrom": [[3.772, 8.158, 13.272], [2.675, 7.926, 10.818], [2.075, 4.669, 10.321], [6.349, 4.383, 5.967], [6.886, 9.101, 9.308], [3.493, 7.174, 12.015], [1.551, 4.856, 11.882], [4.798, 6.352, 11.533], [3.03, 7.819, 6.319], [0.044, 4.913, 8.697], [10.31, 0.426, 9.999], [8.13, 3.589, 12.458], [7.694, 9.054, 11.984], [6.506, 2.038, 10.316], [6.793, 0.677, 15.111], [4.617, 9.996, 6.488], [5.6, 1.878, 5.973], [1.66, 4.864, 8.754], [2.139, 3.711, 7.722], [2.358, 6.124, 12.566], [6.409, 6.513, 9.518], [5.238, 2.317, 9.246], [2.497, 9.009, 9.629], [7.954, 4.515, 6.231], [6.274, 5.883, 10.992], [3.749, 8.804, 8.668], [10.024, 2.492, 7.653], [2.183, 3.877, 6.101], [3.942, 2.135, 10.196], [4.959, 3.397, 8.047], [10.118, 9.905, 12.393], [7.617, 3.1, 10.993], [3.728, 3.622, 5.671], [8.817, 10.15, 6.367], [9.662, 0.844, 5.636], [1.021, 2.878, 5.505], [1.15, 9.013, 8.666], [2.863, 1.226, 12.57], [6.454, 4.296, 10.715], [2.187, 6.271, 8.159], [10.479, 5.037, 11.927], [1.593, 2.104, 13.117], [5.723, 0.973, 8.446], [9.619, 8.447, 10.259], [2.52, 10.469, 10.315], [6.803, 7.678, 8.518], [1.872, 5.429, 5.692], [10.202, 9.527, 9.15], [5.679, 7.827, 7.349], [0.272, 1.905, 12.208], [5.149, 3.364, 6.419], [10.038, 2.383, 6.025], [9.385, 9.998, 7.869], [8.171, 4.303, 7.847], [5.798, 0.552, 6.864], [4.922, 10.49, 11.409], [9.48, 3.697, 8.595], [8.848, 3.365, 5.485], [8.303, 1.182, 11.498], [4.233, 8.568, 7.154], [9.248, 8.598, 11.875], [8.92, 3.239, 10.023], [7.244, 10.468, 6.484], [8.555, 5.945, 5.715], [9.135, 7.288, 6.434], [2.032, 3.634, 12.86], [3.576, 0.843, 11.158], [8.223, 7.359, 7.793], [0.26, 7.228, 6.612], [1.817, 6.752, 6.647], [8.934, 8.699, 5.633], [9.884, 0.77, 11.521], [0.971, 1.373, 23.079], [4.095, 6.633, 18.003], [3.565, 3.123, 21.994], [1.663, 8.338, 19.377], [8.813, 6.623, 21.971], [6.226, 10.251, 19.206], [2.449, 4.872, 21.698], [0.519, 8.752, 17.859], [7.694, 4.874, 21.686], [9.841, 1.33, 16.053], [4.936, 3.127, 23.467], [7.378, 10.117, 23.504], [6.23, 1.371, 23.09], [1.552, 10.256, 19.902], [3.566, 6.625, 21.991], [7.394, 4.709, 19.061], [8.811, 10.123, 21.97], [2.122, 3.12, 23.515], [6.219, 0.451, 16.599], [3.339, 10.101, 15.5], [9.864, 6.83, 16.081], [6.23, 4.873, 23.087], [10.18, 3.122, 23.446], [0.975, 4.87, 23.081], [0.726, 2.994, 19.387], [6.232, 2.772, 18.69], [8.822, 10.258, 19.898], [4.975, 1.379, 21.508], [4.976, 8.373, 21.507], [7.379, 6.623, 23.502], [2.121, 6.623, 23.507], [0.843, 4.68, 15.495], [7.695, 8.372, 21.683], [10.222, 1.376, 21.489], [3.308, 6.349, 16.137], [5.634, 7.856, 18.605], [10.223, 8.377, 21.491], [5.258, 8.344, 16.126], [8.265, 8.276, 17.773], [6.232, 8.37, 23.086], [1.573, 4.739, 19.695], [7.378, 3.124, 23.504], [0.974, 8.374, 23.078], [3.034, 6.603, 19.829], [3.564, 10.126, 21.99], [4.934, 10.126, 23.462], [8.358, 5.211, 14.47], [2.12, 10.123, 23.511], [2.681, 1.26, 16.258], [7.996, 6.529, 19.869], [7.508, 1.34, 19.254], [9.028, 1.329, 17.893], [10.181, 6.624, 23.445], [4.935, 6.624, 23.467], [8.425, 3.097, 19.907], [7.32, 8.431, 19.436], [3.347, 3.308, 19.939], [4.944, 9.725, 17.641], [1.238, 1.646, 14.664], [4.312, 3.195, 18.276], [8.812, 3.124, 21.971], [0.22, 1.082, 19.335], [2.447, 1.375, 21.696], [10.223, 4.871, 21.493], [0.487, 6.405, 19.082], [2.45, 8.376, 21.697], [4.973, 4.878, 21.508], [0.993, 1.073, 17.283], [10.179, 10.129, 23.444], [7.694, 1.372, 21.692], [3.24, 8.619, 18.167], [6.779, 10.342, 10.807], [8.422, 0.267, 15.163], [9.202, 3.039, 15.482], [2.463, 4.72, 16.174], [9.638, 7.444, 12.935], [3.879, 1.117, 17.894], [9.587, 4.965, 15.983], [8.509, 4.899, 17.528], [6.585, 2.205, 14.608], [7.68, 7.891, 15.097], [2.735, 4.774, 18.043], [7.85, 3.408, 14.243], [7.396, 6.332, 12.034], [9.854, 7.332, 17.833], [5.432, 5.092, 18.297], [8.958, 5.64, 12.69], [1.426, 7.652, 14.82], [3.47, 3.131, 16.246], [4.612, 9.136, 14.573], [6.085, 10.118, 14.095]]}, "structure_after_r2SCAN": {"cell_angstrom": [10.5, 10.5, 29.0], "elements": "O O O O O Si Si O O O O O O O Si O O Si O O O Si Si Si Si O O Si O O O Si O Si O O O O O O O Si O O O Si O Si O O Si Si O O Si O Si O O Si Si O O O Si O Si O O Si O Si Hf Hf Hf Hf Hf O O O O Hf O O Hf O Hf Hf Hf O O O O Hf O Hf O O O O O O O O O O O O O O O Hf Hf O Hf O Hf O O O Hf O Hf O O O O Hf O Hf O Hf Hf Hf O O O O O O O O O Hf O O Ga O O Ga O O Ba O Ga O Ga O Ga Ba O Ga O", "tags": "1110111100111110000111101000101100000110110110000100000100101100011000012121212121222121221112221112222122112112122122121111221111112122122122111111111111111111111", "positions_angstrom": [[3.795, 8.27, 13.142], [2.641, 7.895, 10.773], [2.104, 4.678, 10.308], [6.349, 4.383, 5.967], [6.888, 9.088, 9.325], [3.497, 7.195, 11.974], [1.572, 4.914, 11.856], [4.805, 6.367, 11.507], [3.03, 7.819, 6.319], [0.044, 4.913, 8.697], [10.28, 0.438, 9.963], [8.169, 3.634, 12.4], [7.744, 9.083, 11.953], [6.508, 2.033, 10.31], [6.959, 0.726, 14.876], [4.617, 9.996, 6.488], [5.6, 1.878, 5.973], [1.66, 4.864, 8.754], [2.139, 3.711, 7.722], [2.381, 6.156, 12.557], [6.376, 6.476, 9.455], [5.247, 2.32, 9.238], [2.489, 9.002, 9.614], [7.954, 4.515, 6.231], [6.262, 5.88, 10.941], [3.749, 8.804, 8.668], [10.024, 2.492, 7.653], [2.183, 3.877, 6.101], [3.938, 2.128, 10.154], [4.959, 3.397, 8.047], [10.167, 9.943, 12.349], [7.617, 3.103, 10.973], [3.728, 3.622, 5.671], [8.817, 10.15, 6.367], [9.662, 0.844, 5.636], [1.021, 2.878, 5.505], [1.15, 9.013, 8.666], [2.894, 1.277, 12.498], [6.424, 4.282, 10.703], [2.187, 6.271, 8.159], [10.5, 5.081, 11.87], [1.611, 2.148, 12.981], [5.723, 0.973, 8.446], [9.644, 8.436, 10.241], [2.504, 10.457, 10.308], [6.803, 7.678, 8.518], [1.872, 5.429, 5.692], [10.202, 9.527, 9.15], [5.679, 7.827, 7.349], [0.312, 1.973, 12.048], [5.149, 3.364, 6.419], [10.038, 2.383, 6.025], [9.385, 9.998, 7.869], [8.171, 4.303, 7.847], [5.798, 0.552, 6.864], [4.917, 10.474, 11.371], [9.48, 3.697, 8.595], [8.848, 3.365, 5.485], [8.303, 1.205, 11.507], [4.233, 8.568, 7.154], [9.289, 8.63, 11.844], [8.919, 3.218, 10.003], [7.244, 10.468, 6.484], [8.555, 5.945, 5.715], [9.135, 7.288, 6.434], [2.04, 3.69, 12.84], [3.586, 0.836, 11.104], [8.223, 7.359, 7.793], [0.26, 7.228, 6.612], [1.817, 6.752, 6.647], [8.934, 8.699, 5.633], [9.884, 0.807, 11.48], [1.102, 1.592, 22.77], [4.236, 6.908, 17.573], [3.696, 3.342, 21.685], [1.784, 8.517, 19.054], [8.945, 6.842, 21.661], [6.329, 10.479, 19.004], [2.58, 5.091, 21.389], [0.753, 8.808, 17.404], [7.825, 5.093, 21.377], [9.974, 1.58, 15.839], [5.067, 3.346, 23.158], [7.509, 10.336, 23.195], [6.361, 1.59, 22.781], [1.61, 10.42, 19.581], [3.697, 6.844, 21.682], [7.46, 4.944, 18.853], [8.943, 10.342, 21.66], [2.254, 3.34, 23.206], [6.464, 0.45, 16.386], [3.535, 10.34, 15.287], [10.137, 6.798, 15.778], [6.362, 5.092, 22.778], [10.312, 3.342, 23.136], [1.106, 5.089, 22.772], [0.905, 3.233, 19.109], [6.369, 3.007, 18.371], [8.904, 10.433, 19.596], [5.107, 1.598, 21.199], [5.107, 8.592, 21.198], [7.51, 6.842, 23.192], [2.252, 6.842, 23.198], [0.802, 4.194, 15.781], [7.826, 8.591, 21.374], [10.354, 1.595, 21.18], [3.171, 6.565, 15.784], [5.79, 8.094, 18.35], [10.354, 8.596, 21.182], [5.224, 8.343, 15.971], [8.479, 8.401, 17.483], [6.363, 8.589, 22.776], [1.768, 4.973, 19.393], [7.51, 3.343, 23.194], [1.106, 8.593, 22.769], [3.181, 6.84, 19.507], [3.695, 10.345, 21.681], [5.066, 10.345, 23.153], [8.314, 5.318, 14.358], [2.251, 10.343, 23.202], [2.816, 1.481, 16.051], [8.113, 6.763, 19.612], [7.618, 1.567, 18.999], [9.184, 1.534, 17.681], [10.313, 6.843, 23.136], [5.066, 6.844, 23.158], [8.539, 3.324, 19.614], [7.502, 8.658, 19.141], [3.526, 3.542, 19.624], [5.076, 9.949, 17.459], [1.246, 1.632, 14.487], [4.461, 3.472, 17.946], [8.943, 3.343, 21.662], [0.365, 1.337, 19.053], [2.578, 1.594, 21.386], [10.354, 5.09, 21.184], [0.62, 6.603, 18.829], [2.581, 8.596, 21.388], [5.104, 5.097, 21.199], [1.14, 1.233, 17.068], [10.31, 10.348, 23.135], [7.825, 1.591, 21.383], [3.379, 8.865, 17.912], [6.785, 10.351, 10.813], [8.611, 0.461, 14.896], [9.016, 3.17, 15.399], [2.437, 4.897, 15.92], [9.673, 7.476, 12.886], [4.059, 1.353, 17.622], [9.637, 4.989, 15.825], [8.579, 5.193, 17.348], [6.542, 2.215, 14.37], [7.746, 7.901, 15.008], [2.926, 5.037, 17.743], [7.726, 3.53, 14.148], [7.419, 6.367, 11.92], [10.034, 7.406, 17.507], [5.568, 5.352, 17.914], [8.973, 5.691, 12.602], [1.44, 8.247, 14.701], [3.579, 3.35, 15.949], [4.708, 9.217, 14.413], [6.248, 10.096, 13.935]]}, "run_times": ["melt and quench of 2 cells with the learned potential PET-MAD, 64 runs (163 atoms): 2,168 to 7,586 s each on 4 vCPUs (AMD EPYC, Intel Xeon).", "r²SCAN relaxation, 128 runs (163 atoms): 116 to 710 s each on 16 vCPUs (AMD EPYC, Intel Xeon).", "HSE06 single point, 4 runs (163 atoms): 454 to 679 s each on 16 vCPUs (AMD EPYC)."]}